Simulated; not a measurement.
{"series": "The Au–Cd system (further candidates)", "what_changes": "the structure, and the share of Cd where the formulas differ", "about": "These values are gathered from the members' own records, and the series may have further members that aren't given here. A pair of members is compared in the methods that have both. The methods disagree on it if two put it in opposite orders, each by more than any stated margin, and it's otherwise too close to tell if one is within that margin. Signs are counted likewise. A percentage is null where the mean size is within the margin. Agreement between methods doesn't show that they're right.", "quantities": [{"quantity": "the mean ρλ at 295 K, in 1e-16 Ω m²", "methods_and_checks": ["Plane-wave PAW DFT, on perfect crystals, each at its functional's own 0 K lattice."], "members": [{"member": "Au3Cd (space group Pm-3m)", "r²SCAN": 8.81, "PBEsol": 8.85, "RPBE": 9.09, "r²SCAN with spin–orbit coupling": 9.04, "LAK": 8.65, "TASK": 8.67, "HSE06": 8.89}, {"member": "AuCd (space group Pm-3m)", "note": "Its lattice has imaginary harmonic phonons at 295 K in r²SCAN, PBEsol, RPBE and r²SCAN with spin–orbit coupling, of up to 3.2i meV. Whether the real crystal keeps this structure wasn't calculated.", "r²SCAN": 9.3, "PBEsol": 9.14, "RPBE": 9.56, "r²SCAN with spin–orbit coupling": 9.4, "LAK": 9.34, "TASK": 9.32, "HSE06": 9.32}, {"member": "AuCd (space group Pmma)", "r²SCAN": 9.3, "PBEsol": 9.02, "RPBE": 9.68, "r²SCAN with spin–orbit coupling": 9.45, "LAK": 9.3, "TASK": 9.29, "HSE06": 9.43}], "agreement": {"margin": 0.05, "all methods": {"on_each_member's_sign": {"agree": 3, "disagree": 0}, "on_each_pair's_order": {"agree": 2, "disagree": 1}}, "PBEsol against r²SCAN": {"on_each_member's_sign": {"agree": 3, "disagree": 0}, "on_each_pair's_order": {"agree": 2, "disagree": 0, "too_close_to_tell": 1}, "mean_difference": -0.133, "mean_absolute_difference_as_percent_of_the_mean_size": 1.8, "mean_absolute_difference_in_changes_between_members_as_percent_of_their_mean_size": 65.3}, "RPBE against r²SCAN": {"on_each_member's_sign": {"agree": 3, "disagree": 0}, "on_each_pair's_order": {"agree": 2, "disagree": 0, "too_close_to_tell": 1}, "mean_difference": 0.307, "mean_absolute_difference_as_percent_of_the_mean_size": 3.4, "mean_absolute_difference_in_changes_between_members_as_percent_of_their_mean_size": 24.5}, "r²SCAN with spin–orbit coupling against r²SCAN": {"on_each_member's_sign": {"agree": 3, "disagree": 0}, "on_each_pair's_order": {"agree": 2, "disagree": 0, "too_close_to_tell": 1}, "mean_difference": 0.16, "mean_absolute_difference_as_percent_of_the_mean_size": 1.8, "mean_absolute_difference_in_changes_between_members_as_percent_of_their_mean_size": 26.5}, "LAK against r²SCAN": {"on_each_member's_sign": {"agree": 3, "disagree": 0}, "on_each_pair's_order": {"agree": 2, "disagree": 0, "too_close_to_tell": 1}, "mean_difference": -0.04, "mean_absolute_difference_as_percent_of_the_mean_size": 0.7, "mean_absolute_difference_in_changes_between_members_as_percent_of_their_mean_size": 40.8}, "TASK against r²SCAN": {"on_each_member's_sign": {"agree": 3, "disagree": 0}, "on_each_pair's_order": {"agree": 2, "disagree": 0, "too_close_to_tell": 1}, "mean_difference": -0.0433, "mean_absolute_difference_as_percent_of_the_mean_size": 0.6, "mean_absolute_difference_in_changes_between_members_as_percent_of_their_mean_size": 32.7}, "HSE06 against r²SCAN": {"on_each_member's_sign": {"agree": 3, "disagree": 0}, "on_each_pair's_order": {"agree": 2, "disagree": 0, "too_close_to_tell": 1}, "mean_difference": 0.0767, "mean_absolute_difference_as_percent_of_the_mean_size": 0.8, "mean_absolute_difference_in_changes_between_members_as_percent_of_their_mean_size": 22.4}}}, {"quantity": "the bulk's mean phonon-limited resistivity at 295 K, in µΩ cm", "methods_and_checks": ["Plane-wave PAW DFT, on perfect crystals, each at its functional's own 0 K lattice. The linearised Boltzmann equation was solved with harmonic phonons and their couplings from density-functional perturbation theory. It leaves out thermal expansion, anharmonicity, defects, and scattering by other electrons or by spins. A mean resistivity is that of the mean conductivity. A mean free path is the Fermi surface's ρλ over the resistivity, unless it's weighted by the current. This method missed its lab check. At room temperature the main method differed from the measured phonon-limited resistivities of 10 compounds by a factor of 1.6 on average (7 too low). Studies of one compound can differ by 70%. It differed from 16 less certain values, most of which include defects' resistance, by a factor of 1.9 on average (15 too low)."], "members": [{"member": "Au3Cd (space group Pm-3m)", "r²SCAN": 6.22, "PBEsol": 5.63, "RPBE": 7.24, "r²SCAN with spin–orbit coupling": 7.62}, {"member": "AuCd (space group Pm-3m)", "note": "Its lattice has imaginary harmonic phonons at 295 K in r²SCAN, PBEsol, RPBE and r²SCAN with spin–orbit coupling, of up to 3.2i meV. Whether the real crystal keeps this structure wasn't calculated."}, {"member": "AuCd (space group Pmma)", "r²SCAN": 7.69, "PBEsol": 5.98, "RPBE": 10.5, "r²SCAN with spin–orbit coupling": 9.53}], "agreement": {"margin": 0.05, "all methods": {"on_each_member's_sign": {"agree": 2, "disagree": 0}, "on_each_pair's_order": {"agree": 1, "disagree": 0}}, "PBEsol against r²SCAN": {"on_each_member's_sign": {"agree": 2, "disagree": 0}, "on_each_pair's_order": {"agree": 1, "disagree": 0}, "mean_difference": -1.15, "mean_absolute_difference_as_percent_of_the_mean_size": 16.5, "mean_absolute_difference_in_changes_between_members_as_percent_of_their_mean_size": 76.2}, "RPBE against r²SCAN": {"on_each_member's_sign": {"agree": 2, "disagree": 0}, "on_each_pair's_order": {"agree": 1, "disagree": 0}, "mean_difference": 1.92, "mean_absolute_difference_as_percent_of_the_mean_size": 27.5, "mean_absolute_difference_in_changes_between_members_as_percent_of_their_mean_size": 121.8}, "r²SCAN with spin–orbit coupling against r²SCAN": {"on_each_member's_sign": {"agree": 2, "disagree": 0}, "on_each_pair's_order": {"agree": 1, "disagree": 0}, "mean_difference": 1.62, "mean_absolute_difference_as_percent_of_the_mean_size": 23.3, "mean_absolute_difference_in_changes_between_members_as_percent_of_their_mean_size": 29.9}}}, {"quantity": "the mean resistivity of a 10 nm square line with diffuse walls at 295 K, in µΩ cm", "methods_and_checks": ["Plane-wave PAW DFT, on perfect crystals, each at its functional's own 0 K lattice. Each film or square line is a flawless single crystal at 295 K, with the bulk's bands, and with walls that are assumed to scatter every electron diffusely. Grain boundaries, liners, surface states and confinement are left out, so the narrowest widths only show that model's limit. It's solved in the relaxation-time approximation, in which each state takes the transport time of the nearest patch of the Fermi surface in the bulk's full Boltzmann solution for scattering by phonons. A mean is over 192 evenly spread orientations, as for long grains in series. This model passed its lab check on elemental metals' films. With diffuse faces the main method differed from 16 measured rises in resistivity of thin single-crystal films, of 6 elemental metals and nearly all from one laboratory, by 39% on average (12 too low), where our limit for passing is 50%, and gave about half of the one magnet's. It differed from 12 less certain values by a factor of 1.5 on average. An earlier study of this model missed a stricter limit on more films. Lines are unchecked. No compound has a firm check."], "members": [{"member": "Au3Cd (space group Pm-3m)", "r²SCAN": 14.8, "PBEsol": 14.3, "RPBE": 16.0, "r²SCAN with spin–orbit coupling": 16.4}, {"member": "AuCd (space group Pmma)", "r²SCAN": 16.7, "PBEsol": 14.8, "RPBE": 19.8, "r²SCAN with spin–orbit coupling": 18.7}], "agreement": {"margin": 0.2, "all methods": {"on_each_member's_sign": {"agree": 2, "disagree": 0}, "on_each_pair's_order": {"agree": 1, "disagree": 0}}, "PBEsol against r²SCAN": {"on_each_member's_sign": {"agree": 2, "disagree": 0}, "on_each_pair's_order": {"agree": 1, "disagree": 0}, "mean_difference": -1.2, "mean_absolute_difference_as_percent_of_the_mean_size": 7.6, "mean_absolute_difference_in_changes_between_members_as_percent_of_their_mean_size": 73.7}, "RPBE against r²SCAN": {"on_each_member's_sign": {"agree": 2, "disagree": 0}, "on_each_pair's_order": {"agree": 1, "disagree": 0}, "mean_difference": 2.15, "mean_absolute_difference_as_percent_of_the_mean_size": 13.7, "mean_absolute_difference_in_changes_between_members_as_percent_of_their_mean_size": 100.0}, "r²SCAN with spin–orbit coupling against r²SCAN": {"on_each_member's_sign": {"agree": 2, "disagree": 0}, "on_each_pair's_order": {"agree": 1, "disagree": 0}, "mean_difference": 1.8, "mean_absolute_difference_as_percent_of_the_mean_size": 11.4, "mean_absolute_difference_in_changes_between_members_as_percent_of_their_mean_size": 21.1}}}]}